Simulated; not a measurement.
{"material": "amorphous Si₆₈Ca₃₂ oxynitride with 18% N", "nominal_atomic_percent": {"Ca": 12.59, "N": 10.92, "O": 49.73, "Si": 26.76}, "how_its_cells_were_made": "The learned potential PET-MAD-S 1.6 cooled 6 melts of about 100 atoms (starting temperature 3700 to 4100 K) at 82 to 91 K/ps, with its pressure corrected to DFT's, to 45% of their starting temperature, and then to 300 K in a few ps. VASP, in r²SCAN+rVV10 without spin, then relaxed each glass's atoms and volume at 0 K. Springs kept the hot anions from pairing. So fast a quench leaves more disorder than a real glass has, and the composition may really crystallise or unmix.", "cell": "Number 4 of 6. One cell's values scatter about the glass's.", "atoms_in_the_cell": {"Ca": 13, "N": 12, "O": 51, "Si": 28}, "structure": {"method": "A learned potential's quench, last relaxed in r²SCAN+rVV10 by our DFT code.", "cubic_cell_side_angstrom": 11.094, "positions_angstrom": {"Ca": [[8.1, 4.4, 1.26], [6.7, 6.77, 6.77], [9.48, 8.69, 7.98], [1.0, 9.44, 3.11], [2.31, 8.93, 10.8], [4.76, 5.88, 10.88], [6.92, 9.08, 10.68], [1.6, 2.39, 9.04], [7.38, 1.24, 2.18], [6.18, 9.94, 5.13], [9.37, 1.34, 9.38], [3.4, 9.41, 7.07], [4.41, 9.87, 2.26]], "N": [[3.06, 5.36, 5.9], [8.2, 7.03, 4.16], [1.8, 7.45, 7.33], [6.23, 6.06, 2.32], [5.31, 5.14, 4.97], [3.76, 2.57, 4.85], [10.25, 0.18, 2.6], [8.12, 0.59, 4.39], [9.98, 6.11, 1.6], [5.58, 10.17, 8.66], [10.38, 7.72, 6.0], [2.04, 4.69, 8.41]], "O": [[10.69, 3.04, 10.14], [10.31, 5.09, 4.08], [6.34, 2.37, 5.06], [2.55, 10.97, 1.42], [9.18, 7.64, 10.49], [5.26, 0.84, 3.09], [11.08, 1.14, 7.99], [9.31, 2.58, 1.68], [8.58, 2.51, 6.47], [2.14, 0.85, 3.71], [5.14, 5.84, 8.39], [7.92, 8.79, 6.14], [9.79, 4.19, 8.04], [4.79, 7.75, 6.01], [1.71, 9.03, 5.11], [6.82, 2.54, 0.44], [8.06, 10.51, 0.96], [5.29, 3.59, 9.74], [0.9, 4.32, 2.27], [6.96, 0.46, 6.75], [8.02, 7.98, 1.6], [2.96, 10.46, 9.26], [8.73, 5.0, 10.22], [2.7, 8.25, 1.81], [3.16, 5.46, 1.83], [7.77, 4.41, 3.66], [4.72, 1.09, 10.41], [3.1, 2.71, 1.91], [4.05, 10.91, 5.38], [0.91, 1.92, 1.47], [0.13, 5.65, 9.97], [10.3, 0.44, 0.19], [10.42, 8.95, 1.18], [2.18, 4.13, 10.95], [8.49, 5.17, 6.01], [0.53, 9.8, 7.24], [4.68, 9.59, 0.01], [8.28, 10.43, 8.84], [5.56, 3.44, 2.89], [3.66, 7.09, 3.8], [6.75, 6.74, 10.55], [7.09, 4.17, 7.89], [8.24, 6.86, 8.3], [4.64, 3.46, 7.21], [9.59, 9.38, 4.05], [1.11, 6.73, 3.1], [6.18, 8.75, 3.23], [2.6, 6.69, 10.38], [10.68, 0.33, 5.36], [1.94, 0.95, 6.37], [6.94, 1.52, 9.11]], "Si": [[10.47, 1.54, 1.51], [5.95, 2.17, 10.27], [7.58, 1.51, 5.65], [5.17, 2.21, 3.9], [10.18, 4.45, 9.61], [4.15, 4.0, 5.75], [5.51, 4.31, 8.28], [11.08, 5.58, 2.72], [2.29, 4.07, 1.49], [6.9, 0.02, 8.32], [2.66, 6.85, 2.59], [0.81, 8.34, 6.26], [0.47, 0.28, 6.74], [8.14, 6.5, 9.83], [8.49, 4.0, 7.11], [6.13, 4.86, 3.47], [9.62, 10.4, 1.23], [4.46, 10.63, 9.84], [9.07, 8.22, 5.12], [9.48, 7.55, 1.03], [9.61, 11.02, 4.19], [1.76, 5.41, 9.91], [4.18, 6.5, 5.2], [2.21, 5.87, 7.26], [2.27, 1.28, 2.12], [8.77, 5.45, 4.43], [3.0, 1.01, 5.12], [7.06, 7.45, 2.85]]}}, "density": {"method": "The volume that VASP's r²SCAN+rVV10 gave after the learned potential's quench.", "known_error": "It was 4% from the measured density (root mean square) in 45 oxide glasses and dense films.", "g_per_cm3": 2.79}, "thermal_conductivity": {"method": "Calculated by the harmonic theory of Allen and Feldman, in r²SCAN+rVV10 without spin, by our plane-wave PAW DFT code. That relaxed the cell's atoms again at its volume, to 0.003 eV/Å, and found its force constants by perturbation theory, at 500 eV and Γ. They were interpolated to 4×4×4 wavevectors, with the long-ranged forces of the Born charges. A mode's diffusivity sums its couplings to the others by the heat flux, and we gave that sum's delta function a Gaussian's standard deviation of 1.3 meV, which is four spacings of the lower half of the modes. The modes have Bose–Einstein statistics, and the structure is frozen at every temperature. Anharmonicity, the long free paths of sound waves, any electrons' heat and a film's interfaces are left out.", "known_error": "It usually reads low, and it failed its check on films. For about 55 bulk oxide glasses at room temperature, it gave a median 0.8 of the measured value, and 0.65 to 1.1 for eight in ten. About a quarter of those were measured as diffusivities, which we multiplied by our own heat capacities. For 19 oxide and nitride films the median was 0.8 too, but that range was 0.5 to 1.6, and it predicted the changes between one laboratory's films no better than assuming none. In–Zn and In–Ga–Zn oxides read 0.45 to 0.75, and no oxide of Hf or Zr could be checked. Other temperatures are nearly unchecked, and the cold values can be much lower still, as Si₃N₄'s was at 100 K.", "at_300_k_w_per_m_k": 0.879, "along_x_y_and_z_at_300_k_w_per_m_k": [0.849, 0.899, 0.887], "by_temperature_w_per_m_k": {"100 K": 0.445, "150 K": 0.619, "200 K": 0.735, "250 K": 0.818, "300 K": 0.879, "400 K": 0.961, "500 K": 1.01, "600 K": 1.04}}, "dielectric_response": {"method": "Perturbation theory in r²SCAN+rVV10 by our DFT code, on a shifted 2×2×2 mesh, with the ions' part from the harmonic modes at Γ. One soft mode can dominate that part in a cell.", "known_error": "These weren't themselves checked against measurements. In 356 oxide cells both constants were a median 2% above those of a method in VASP, whose static constant erred by about 25% against measured oxides. That one was 1.6 to 1.8 times too high for five of nine films with much La or Zr, and only 0.4 to 0.6 of the four highest measured constants, those of Nb₂O₅, SrTa₂O₆, LaLuO₃ and a bismuth borate.", "electronic_dielectric_constant": 2.84, "static_dielectric_constant": 8.3, "mean_born_charges_e": {"Ca": 2.4, "N": -2.11, "O": -1.82, "Si": 3.1}}, "run_times": ["r²SCAN+rVV10 relaxation, perturbation theory with a field and Allen–Feldman sums in our DFT code (104 atoms): 439 s on 16 vCPUs (AMD EPYC)."]}